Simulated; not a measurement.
{"material": "AlN with La on 33.3% of the cation sites, as a (0001) film at -2% biaxial strain", "series": ["AlN with 16 X on cation sites, in a cell of 48 formula units, as a film at -2% strain: the element X changes", "AlN with n La on cation sites, in a cell of 48 formula units, as a film at -2% strain: the number n changes", "AlN with 16 La on cation sites, in a cell of 48 formula units, as a film: the strain changes"], "method": "Plane-wave PAW DFT in our DFT code, with static nuclei, in a neutral periodic cell of 48 formula units, Al32La16N48. Structures were searched with the learned potential PET-MAD, which also proposed the steps, and relaxed on r²SCAN+rVV10's forces at the k-point (¼, ¼, ¼). Values in r²SCAN, PBEsol and LDA are each relaxed again in that functional, on its own lattice, and HSE06's are single points on the r²SCAN+rVV10 structures. Energies, gaps and charges are taken on four k-points that include Γ, after a search for lower electronic states, which also tries spin in the main method, and in the others if the gap is narrow. A gap is between the last filled and the first empty level there, a defect's included. The smooth cutoff is centred at 570 eV, or 510 eV in HSE06. The film is a bulk cell with no surfaces, whose plane is held at this strain from the same composition's stress-free wurtzite phase (positive is tensile). Its height is free. The cations are in one fixed quasi-random arrangement. Coordinations are Hoppe's effective ones, with their weighted bond lengths. The dopants' and vacancies' sites aren't searched again in the reversed state, so it can differ in energy. Uniform reversal is a climbing elastic band on which the columns of atoms along c are held in step. The atoms are otherwise free. A barrier is its top over the starting state. That top wasn't tested for a second unstable direction, so a lower way may lie beside it. The polarisation is half the charge that a reversal moves along c, by Berry phases. Those phases, and the images' and the reversed state's energies, are at (¼, ¼, ¼). The steepest slope is the field along c at which the band's own path would run downhill throughout. Nothing is relaxed in a field, so it only estimates the intrinsic coercive field. Real films switch by nuclei and moving walls, at lower fields. The free path holds no atoms, and its barrier depends on the cell's size. It was searched with PET-MAD, on which its way between the saddles rests. The other methods have only the saddle that is highest in the main one.", "known_errors": ["The checks against measurements give mean differences, for r²SCAN+rVV10 unless another method is named. Our marks were set beforehand. A value's is in brackets, and changes between compositions or stresses have to be within 50% of their size, with 80% going the right way.", "The polarisation, against the remanent one of AlScN, AlBN, AlYN, AlGdN, GaScN and ZnMgO films: 7% off on 15 values (mark 10%); the changes are 37% off; 6 of 6 go the right way. This met our marks.", "The steepest slope of a uniform reversal's energy against its polarisation, in stress-free cells, against alloy films' coercive fields: 4.0 times as large on 9 values (mark 50%). This missed our marks. In clamped AlScN it's 6 times. Films switch by nuclei and moving walls.", "That slope's relative changes, against those of coercive fields: the changes are 39% off; 12 of 14 go the right way. This met our marks.", "Barriers have no measured values. Other dopants weren't checked, nor the effects of vacancies.", "VASP's r²SCAN+rVV10 differs by 1% on 6 barriers (of 228 meV per formula unit on average).", "In undoped crystals, on 24 barriers (of 409 meV per formula unit on average), the differences from the RPA are 3% for r²SCAN+rVV10, 4% for r²SCAN, 8% for PBEsol, 4% for LDA and 2% for HSE06.", "The free path is searched twice, the second time harder, and the lower sound one is kept. ", "Our DFT code warns that the Berry phases' mesh is coarse, but 2×2×4 k-points changed 7 polarisations by 0.2% at most.", "Another quasi-random arrangement of the dopants changed 12 uniform barriers by 4% on average, and 19 meV per formula unit at most."], "doubts": ["Some of these results are doubtful; see the notes after them."], "starting_state": {"r²SCAN+rVV10": {"a_A": 3.31, "c_A": 5.494, "c_over_a": 1.66, "mean_u": 0.3758, "least_and_most_buckling_of_a_column_A": [0.26, 0.96], "volume_per_cation_site_A3": 26.06, "by_element": {"Al": {"coordination": 3.9, "bond_A": 1.917, "bader_charge_e": 2.47}, "La": {"coordination": 4.0, "bond_A": 2.362, "bader_charge_e": 1.78}, "N": {"coordination": 3.0, "bond_A": 1.941, "bader_charge_e": -2.24}}, "mean_stress_in_the_plane_GPa": -4.9}, "gap_eV": {"r²SCAN+rVV10": 2.24, "HSE06": 3.0}}, "uniform_reversal": {"by the layered hexagonal structure": {"motion": "Each buckled layer flattens, and buckles the other way.", "barrier_meV_per_formula_unit": {"r²SCAN+rVV10": 322.0, "LDA": 335.9, "HSE06": 299.9}, "polarisation_uC_per_cm2": {"r²SCAN+rVV10": 122.0, "LDA": 123.5}, "reversed_state's_energy_meV_per_formula_unit": {"r²SCAN+rVV10": 52.4, "LDA": 12.5}, "no_field": "In r²SCAN+rVV10 and LDA the band takes another way, or is too irregular for one.", "r²SCAN+rVV10": {"anions'_mean_travel_against_the_cations_A": 1.369, "effective_charge_of_an_anion_over_that_travel_e": -2.9, "images": {"charge_switched_uC_per_cm2": [0.0, 0.8, 2.8, 14.0, 38.2, 64.8, 86.7, 97.8, 103.4, 109.2, 118.5, 125.6, 131.6, 128.3, 124.7, 130.3, 137.1, 136.0, 154.3, 185.5, 212.6, 231.6, 237.9, 239.3, 239.9, 242.5, 244.1], "energy_meV_per_formula_unit": [0.0, 8.2, 34.8, 106.6, 218.6, 285.8, 302.6, 305.3, 311.2, 322.3, 318.3, 291.3, 274.1, 281.1, 271.8, 247.5, 256.3, 262.3, 271.9, 292.3, 269.6, 196.6, 74.7, 26.1, 21.6, 34.8, 52.4], "largest_force_left_eV_per_A": 0.83}}, "top": {"r²SCAN+rVV10": {"a_A": 3.31, "c_A": 6.062, "c_over_a": 1.831, "mean_u": 0.4858, "least_and_most_buckling_of_a_column_A": [-0.01, 0.24], "volume_per_cation_site_A3": 28.76, "by_element": {"Al": {"coordination": 3.5, "bond_A": 1.873, "bader_charge_e": 2.46}, "La": {"coordination": 3.6, "bond_A": 2.348, "bader_charge_e": 1.82}, "N": {"coordination": 2.6, "bond_A": 1.886, "bader_charge_e": -2.25}}, "mean_stress_in_the_plane_GPa": -4.4}, "gap_eV": {"r²SCAN+rVV10": 1.55, "HSE06": 2.24}}}}, "lowest_free_path_found": {"search": "PET-MAD relaxed 10 paths, towards 1 reversed state. The one that was kept, by its r²SCAN+rVV10 top, began as the route by the layered hexagonal structure, taken by single columns. It has 4 high summits in PET-MAD, of which r²SCAN+rVV10 refined 1.", "barrier_meV_per_formula_unit": null}, "r²SCAN+rVV10_structure_at_the_top_by_the_layered_hexagonal_structure": {"cell_A": [[9.93, 0.0, 0.0], [0.0, 11.466, 0.0], [0.0, 0.0, 12.124]], "fractional_positions": {"Al": "0.0073 0.0466 0.9922; 0.1764 0.2385 0.0641; 0.9783 0.1582 0.2835; 0.9978 0.0210 0.4772; 0.1425 0.2790 0.3966; 0.9817 0.1671 0.6799; 0.1328 0.3981 0.6859; 0.0105 0.7343 0.2143; 0.1717 0.9440 0.2983; 0.9621 0.4913 0.4587; 0.9757 0.6575 0.6912; 0.1569 0.9142 0.6492; 0.3400 0.1750 0.2469; 0.5219 0.4049 0.2465; 0.5093 0.2693 0.4362; 0.3497 0.4848 0.9587; 0.4936 0.7119 0.9476; 0.5234 0.9219 0.3181; 0.5119 0.7516 0.5047; 0.4987 0.9150 0.6747; 0.8370 0.2421 0.9351; 0.6780 0.1520 0.2931; 0.6753 0.9964 0.5056; 0.8253 0.2563 0.4983; 0.6538 0.1519 0.6548; 0.8273 0.4013 0.7221; 0.6532 0.4928 0.8642; 0.8378 0.9216 0.3206; 0.6781 0.4945 0.5296; 0.8335 0.7432 0.5002; 0.6762 0.6728 0.6658; 0.8438 0.9167 0.6559", "La": "0.1653 0.4646 0.2015; 0.0284 0.4818 0.9087; 0.1316 0.8120 0.9069; 0.1373 0.7374 0.4630; 0.3430 0.9711 0.0612; 0.5425 0.2787 0.0385; 0.3445 0.0614 0.4914; 0.2887 0.1275 0.8008; 0.4669 0.3694 0.6957; 0.3718 0.6968 0.1923; 0.3260 0.4923 0.4603; 0.3218 0.6709 0.7226; 0.6922 0.9661 0.9357; 0.8635 0.3854 0.1474; 0.8269 0.7122 0.0039; 0.7066 0.6336 0.2801", "N": "0.9996 0.0026 0.3001; 0.1437 0.2369 0.2336; 0.9913 0.1869 0.4487; 0.0996 0.4356 0.3798; 0.9976 0.0105 0.6616; 0.1307 0.2455 0.7117; 0.9980 0.2079 0.9987; 0.2169 0.3864 0.0022; 0.9677 0.5954 0.1496; 0.1695 0.8140 0.2039; 0.9600 0.6281 0.5275; 0.1581 0.9413 0.4879; 0.9864 0.4826 0.7163; 0.1245 0.7594 0.6677; 0.9794 0.6712 0.8684; 0.1746 0.0146 0.9480; 0.3463 0.0134 0.3033; 0.5187 0.2464 0.2779; 0.3179 0.2530 0.4373; 0.5314 0.4060 0.5076; 0.3205 0.9351 0.7389; 0.4766 0.1703 0.6814; 0.3477 0.1714 0.0930; 0.4941 0.4149 0.8992; 0.3811 0.5003 0.2489; 0.5466 0.7724 0.2679; 0.3547 0.6890 0.4641; 0.5233 0.9132 0.4801; 0.2777 0.4819 0.6546; 0.5219 0.7573 0.6670; 0.3243 0.6435 0.9459; 0.5124 0.8556 0.9985; 0.6791 0.9950 0.2702; 0.8237 0.2223 0.2348; 0.6619 0.1615 0.4727; 0.8126 0.4102 0.4706; 0.6760 0.9919 0.6641; 0.8156 0.2443 0.6598; 0.6896 0.1574 0.9546; 0.8037 0.3918 0.8896; 0.6606 0.4561 0.1696; 0.8854 0.7642 0.3210; 0.6701 0.6564 0.5008; 0.8396 0.9222 0.4843; 0.6811 0.5073 0.7013; 0.8280 0.7608 0.6701; 0.6449 0.6345 0.9273; 0.9114 0.9128 0.9772"}}, "notes_on_the_results": {"doubts": ["A force of 0.15 eV/Å is left in the top of the route by the layered hexagonal structure.", "In r²SCAN, the reversed state of the route by the layered hexagonal structure had 1 of its 24 columns turn back. It ended with a mean buckling of 0.62 Å the reversed way, 0 columns flat, and its atoms 0.34 Å rms sideways from their sites.", "In PBEsol, the reversed state of the route by the layered hexagonal structure had 1 of its 24 columns turn back. It ended with a mean buckling of 0.62 Å the reversed way, 0 columns flat, and its atoms 0.34 Å rms sideways from their sites.", "The structure found as the free path's top lies no higher than an end of its path in r²SCAN+rVV10 (47.7 meV per formula unit), so no barrier is given.", "r²SCAN+rVV10 found no saddle near the free path's top, which was only relaxed across PET-MAD's path, and wasn't relaxed in other functionals.", "The free path's top lies at 2.32 eV a cell in PET-MAD and 2.28 in r²SCAN+rVV10, where an atom has moved 0.64 Å from the path. So the search is a poor guide here, and it wasn't tested that this saddle still joins the two states."]}, "run_times": ["relaxations in our DFT code, with steps from PET-MAD, with no result as it ran out of memory: 316 s on 8 vCPUs (Intel Xeon).", "one route's r²SCAN+rVV10 relaxations and elastic bands in our DFT code, with starts and steps from PET-MAD (96 atoms): 7,575 s on 16 vCPUs (AMD EPYC).", "a search for paths with PET-MAD, and its r²SCAN+rVV10 saddles in our DFT code, 2 runs (96 atoms): 2,940 to 6,060 s each on 16 vCPUs (AMD EPYC, Intel Xeon).", "r²SCAN+rVV10 single points in our DFT code, with a search for lower electronic states and Bader charges (96 atoms): 518 s on 8 vCPUs (Intel Xeon).", "the phases, bands and saddle relaxed again in r²SCAN, in our DFT code, with steps from PET-MAD (96 atoms): 661 s on 8 vCPUs (Intel Xeon).", "r²SCAN single points in our DFT code, with a search for lower electronic states (96 atoms): 48 s on 8 vCPUs (Intel Xeon).", "the phases, bands and saddle relaxed again in PBEsol, in our DFT code, with steps from PET-MAD (96 atoms): 243 s on 8 vCPUs (Intel Xeon).", "PBEsol single points in our DFT code, with a search for lower electronic states (96 atoms): 32 s on 8 vCPUs (Intel Xeon).", "the phases, bands and saddle relaxed again in LDA, in our DFT code, with steps from PET-MAD (96 atoms): 9,878 s on 8 vCPUs (Intel Xeon).", "LDA single points in our DFT code, with a search for lower electronic states (96 atoms): 58 s on 8 vCPUs (Intel Xeon).", "HSE06 single points in our DFT code, with a search for lower electronic states (96 atoms): 476 s on 16 vCPUs (AMD EPYC).", "r²SCAN+rVV10 single points in our DFT code, with a search for lower electronic states and Berry phases (96 atoms): 774 s on 8 vCPUs (Intel Xeon).", "LDA single points in our DFT code, with a search for lower electronic states and Berry phases (96 atoms): 346 s on 8 vCPUs (AMD EPYC)."]}